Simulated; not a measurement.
{"title": "The residual resistivity of Ru (hcp) with W on sites of Ru, 6.2 for each 100 of all its sites", "composition, at.%": {"Ru": 93.8, "W": 6.2}, "the perfect crystal": "Ru (hcp), P6_3/mmc (194)", "series": ["The residual resistivity of Ru (hcp) with W on sites of Ru", "The residual resistivity of Ru (hcp) with defects, about 6 for each 100 of all the crystal's sites", "The residual resistivity of metals with W on sites of the host, about 6 for each 100 of all the crystal's sites"], "method": "The Kubo–Greenwood formula, summed by our own script on the levels and velocities of plane-wave PAW DFT in VASP 6.6.1, in r²SCAN, PBEsol and LDA, all on structures that PBEsol relaxed at 400 eV on 2×2×2 k-points. Each method has one self-consistent run on each cell, on 8 other inequivalent k-points, at 400 eV, with a Gaussian smearing of 0.1 eV and the PBE PAW datasets Ru and W. The runs have no spin, and no moments were tried. A periodic cell conducts perfectly by itself, so each one's conductivity, as a mean over directions, was summed with an added scattering rate η of 0.1 to 0.5 eV (a Lorentzian's half width), and fitted to 1/(ρ + aη) + cη. The result is the cells' mean ρ, and the extrapolation is our own. The atoms are at rest, so it leaves out phonons, as well as grain boundaries, surfaces, spin–orbit coupling and localisation beyond the cell.", "structures found by": "Three supercells of different shapes each had 192 Ru sites. In each, 12 random Ru atoms were replaced by W. Each cell was shaken and relaxed on the learned potential PET-MAD, and PBEsol then relaxed its atoms and its cell. The disorder is frozen in, and wasn't annealed. We didn't calculate whether the crystal would hold so much, or would hold it in this form, so a real film may instead have other defects, clusters or a second phase.", "our tests": "We compared about 680 of our results with about 3 defects for each 100 sites, in PBEsol, with the dilute limit by another method and program, which they needn't match exactly. In hosts with ample carriers, about 530 defects with no spin gave a median of 0.99 times that limit, with four fifths between 0.78 and 1.22 times, and all between 0.3 and 2.5. Another 70 weak scatterers, whose limit is under 5 µΩ·cm, gave 0.8 to 2.3 times, and 34 that were run with spin 0.2 to 1.9. In semimetals and other hosts with few carriers, 46 gave 0.1 to 3.3 times. That leaves out the cases that we call unresolved and ten whose guests lay in another place, and no larger amount was compared. The functionals share these errors, so their spread is no bound on them.", "lab check": "This method narrowly passed its lab check on crystals. r²SCAN (or PBEsol, for three with moments) was off by a factor of 1.32 on average, where our limit for passing is 1.35, against the measured residual resistivities of 21 crystals with 2 to 26% of vacancies or solutes. It gave 0.6 to 1.3 times the measured value, but 3.5 times for one nitride whose perfect crystal is unstable. It put in the right order all ten pairs that differ only in amount, and whose measured values differ by over 20%. None had interstitials or exchanged atoms, and none was of NiAl, TiN, Ru, Mo, Rh or Ir.", "results": {"r²SCAN": {"the residual resistivity, in µΩ·cm": 9.8, "the same from each cell alone, µΩ·cm": [10.8, 10.1, 8.5], "the same from η of 0.2 to 0.6 eV, µΩ·cm": 10.8, "the same for the perfect crystal, which should give zero, µΩ·cm": 0.3, "states at the Fermi level, per eV and atom": 0.74, "the perfect crystal's states there": 0.83}, "PBEsol": {"the residual resistivity, in µΩ·cm": 9.4, "the same from each cell alone, µΩ·cm": [10.0, 9.9, 8.2], "the same from η of 0.2 to 0.6 eV, µΩ·cm": 10.3, "the same for the perfect crystal, which should give zero, µΩ·cm": 0.3, "states at the Fermi level, per eV and atom": 0.78, "the perfect crystal's states there": 0.85}, "LDA": {"the residual resistivity, in µΩ·cm": 9.3, "the same from each cell alone, µΩ·cm": [10.2, 9.5, 8.2], "the same from η of 0.2 to 0.6 eV, µΩ·cm": 10.2, "the same for the perfect crystal, which should give zero, µΩ·cm": 0.3, "states at the Fermi level, per eV and atom": 0.77, "the perfect crystal's states there": 0.86}}, "the methods' range, as % of their mean": 5, "the resistivity over the number of defects for each 100 of all the sites, µΩ·cm": {"r²SCAN": 1.6, "PBEsol": 1.5, "LDA": 1.5}, "each element's rough share of the states at the Fermi level within the atoms' spheres, in r²SCAN, %": {"Ru": 95, "W": 5}, "the relaxed cells, in PBEsol": {"density, g/cm³": 13.2, "the perfect crystal's density, g/cm³": 12.7, "swelling over the perfect crystal with as many sites, % by volume (unsure by 0.5 points or more)": 1.1, "the largest principal strain of any cell against the perfect crystal, at equal volumes, % (unsure by up to 2 points)": 0.1, "rms move of the atoms from their sites, Å": 0.02, "shortest and typical distance from an atom of the first element to the nearest of the second, Å": {"W–W": [2.71, 3.59], "W–Ru": [2.59, 2.63], "Ru–Ru": [2.6, 2.62]}}, "the first cell": {"vectors, Å": [[5.39, -9.338, -8.514], [10.778, 0.0, 8.512], [-5.39, -9.337, 8.513]], "atoms, Å": [["Ru", 1.34, -14.78, 1.06], ["Ru", 2.7, -15.57, 3.16], ["Ru", -0.01, -12.45, 1.08], ["Ru", 1.35, -13.22, 3.19], ["Ru", 1.35, -13.21, 7.47], ["Ru", -1.36, -10.1, 5.32], ["Ru", 0.0, -10.89, 7.44], ["Ru", -2.7, -7.79, 5.31], ["Ru", -1.34, -8.57, 7.45], ["Ru", 2.69, -17.13, 1.06], ["Ru", 4.05, -17.89, 3.2], ["Ru", 4.05, -14.79, 5.33], ["Ru", 5.4, -15.54, 7.46], ["Ru", 2.69, -12.44, 1.06], ["Ru", 4.03, -13.24, 3.21], ["Ru", 2.71, -12.43, 5.32], ["Ru", 4.05, -13.23, 7.45], ["Ru", 1.35, -10.13, 1.07], ["Ru", 2.7, -10.9, 3.21], ["Ru", 1.36, -10.1, 5.32], ["Ru", 2.69, -10.89, 7.44], ["Ru", 1.34, -10.11, 9.58], ["Ru", 2.69, -10.88, 11.72], ["Ru", 0.0, -7.78, 1.07], ["Ru", 1.35, -8.57, 3.19], ["Ru", 0.0, -7.78, 5.32], ["Ru", 1.35, -8.56, 7.45], ["Ru", 0.0, -7.78, 9.58], ["Ru", 1.35, -8.57, 11.7], ["Ru", -1.35, -5.45, 5.31], ["Ru", 0.02, -6.23, 7.45], ["Ru", 4.05, -14.8, 1.07], ["Ru", 5.39, -15.56, 3.19], ["Ru", 2.69, -12.45, -3.2], ["Ru", 4.03, -13.22, -1.08], ["Ru", 6.74, -14.79, 5.33], ["Ru", 8.08, -15.56, 7.45], ["Ru", 6.76, -13.24, 3.21], ["Ru", 5.4, -12.46, 5.31], ["Ru", 6.74, -13.22, 7.45], ["Ru", 5.39, -12.46, 9.57], ["Ru", 6.74, -13.22, 11.7], ["Ru", 4.03, -10.11, -3.21], ["Ru", 4.02, -10.12, 1.08], ["Ru", 5.39, -10.88, 3.2], ["Ru", 4.03, -10.11, 5.34], ["Ru", 5.39, -10.9, 7.44], ["Ru", 5.39, -10.9, 11.71], ["Ru", 2.7, -7.78, -3.21], ["Ru", 4.04, -8.56, -1.07], ["Ru", 2.7, -7.77, 1.08], ["Ru", 4.04, -8.57, 3.22], ["Ru", 2.69, -7.78, 5.31], ["Ru", 4.04, -8.55, 7.45], ["Ru", 2.69, -7.78, 9.58], ["Ru", 4.05, -8.55, 11.71], ["Ru", 8.08, -17.12, 5.32], ["Ru", 9.44, -17.89, 7.45], ["Ru", 1.35, -5.45, 1.08], ["Ru", 2.69, -6.22, 3.22], ["Ru", 1.34, -5.45, 5.31], ["Ru", 2.7, -6.23, 7.45], ["Ru", 6.74, -14.8, 1.07], ["Ru", 8.08, -15.57, 3.2], ["Ru", 0.01, -3.11, 1.06], ["Ru", 1.36, -3.9, 3.19], ["Ru", 5.39, -12.45, -3.19], ["Ru", 6.76, -13.24, -1.06], ["Ru", 9.43, -14.8, 9.57], ["Ru", 0.0, -15.56, 3.2], ["Ru", 8.09, -12.45, 5.34], ["Ru", 9.43, -13.24, 7.45], ["Ru", 8.09, -12.44, 9.56], ["Ru", -1.36, -13.23, 3.18], ["Ru", 6.74, -10.09, 1.08], ["Ru", 8.07, -10.91, 3.22], ["Ru", 6.74, -10.1, 5.33], ["Ru", 8.08, -10.9, 7.45], ["Ru", 6.75, -10.11, 9.58], ["Ru", 8.09, -10.89, 11.7], ["Ru", 6.74, -10.11, 13.83], ["Ru", -2.7, -10.88, 7.45], ["Ru", 5.39, -7.79, -3.21], ["Ru", 6.75, -8.56, -1.07], ["Ru", 5.39, -7.79, 1.07], ["Ru", 6.74, -8.56, 3.22], ["Ru", 5.39, -7.78, 5.32], ["Ru", 6.73, -8.56, 7.46], ["Ru", 5.4, -7.78, 9.58], ["Ru", 6.73, -8.57, 11.7], ["Ru", 5.4, -7.78, 13.84], ["Ru", -4.06, -8.57, 7.44], ["Ru", 4.03, -5.46, -3.21], ["Ru", 4.04, -5.45, 1.08], ["Ru", 5.38, -6.23, 3.18], ["Ru", 4.05, -5.44, 5.32], ["Ru", 5.38, -6.23, 7.45], ["Ru", 4.04, -5.44, 9.58], ["Ru", 5.39, -6.23, 11.7], ["Ru", 9.43, -14.79, 5.32], ["Ru", 10.77, -15.57, 7.45], ["Ru", -2.71, -12.43, 5.31], ["Ru", 4.04, -3.88, -1.06], ["Ru", 2.69, -3.11, 1.06], ["Ru", 4.04, -3.89, 3.2], ["Ru", 2.7, -3.11, 5.31], ["Ru", 4.04, -3.9, 7.46], ["Ru", 8.1, -12.46, 1.07], ["Ru", 9.43, -13.23, 3.2], ["Ru", 1.35, -0.77, 1.06], ["Ru", 2.69, -1.56, 3.18], ["Ru", 6.75, -10.1, -3.22], ["Ru", 8.09, -10.92, -1.07], ["Ru", 0.01, -17.12, 1.06], ["Ru", 6.73, -8.56, -5.34], ["Ru", 10.77, -12.46, 5.33], ["Ru", 1.35, -13.22, -1.06], ["Ru", 10.79, -10.9, 3.2], ["Ru", 9.43, -10.12, 5.31], ["Ru", 10.76, -10.9, 7.45], ["Ru", 9.43, -10.11, 9.57], ["Ru", -0.01, -10.89, 3.2], ["Ru", 8.08, -7.77, -3.21], ["Ru", 8.07, -7.78, 1.07], ["Ru", 9.42, -8.56, 3.18], ["Ru", 8.08, -7.78, 5.33], ["Ru", 9.41, -8.57, 7.44], ["Ru", 8.08, -7.78, 9.58], ["Ru", -1.35, -8.56, 3.2], ["Ru", 1.36, -14.79, 5.31], ["Ru", 8.11, -6.21, -1.08], ["Ru", 6.73, -5.45, 1.07], ["Ru", 8.1, -6.24, 3.2], ["Ru", 6.73, -5.46, 5.33], ["Ru", 8.07, -6.23, 7.45], ["Ru", 6.74, -5.45, 9.58], ["Ru", 8.07, -6.24, 11.72], ["Ru", 12.12, -14.78, 5.31], ["Ru", 5.39, -3.11, 1.04], ["Ru", 5.38, -3.11, 5.31], ["Ru", 6.74, -3.9, 7.43], ["Ru", 10.78, -12.47, 1.06], ["Ru", 12.12, -13.24, 3.18], ["Ru", -1.35, -10.12, 9.59], ["Ru", 5.4, -1.54, 3.19], ["Ru", 9.43, -10.13, -3.19], ["Ru", 10.8, -10.89, -1.06], ["Ru", 12.13, -10.12, 5.31], ["Ru", 2.69, -10.92, -1.05], ["Ru", 10.79, -7.78, 1.07], ["Ru", 12.13, -8.56, 3.2], ["Ru", 10.78, -7.79, 5.32], ["Ru", 9.43, -5.45, 1.07], ["Ru", 10.78, -6.22, 3.21], ["Ru", 9.42, -5.44, 5.3], ["Ru", 9.43, -5.45, 9.58], ["Ru", 0.02, -6.24, 3.19], ["Ru", 2.71, -12.45, 9.57], ["Ru", 9.44, -3.89, 3.19], ["Ru", 8.1, -3.11, 5.33], ["Ru", 9.43, -3.88, 7.46], ["Ru", 8.07, -3.11, 9.57], ["Ru", 6.73, -0.77, 5.31], ["Ru", 8.08, -1.54, 7.45], ["Ru", 12.14, -10.1, 1.06], ["Ru", 13.48, -10.88, 3.18], ["Ru", 5.41, -17.11, 5.3], ["Ru", 12.14, -8.57, -1.06], ["Ru", 13.47, -7.78, 1.06], ["Ru", 4.04, -8.56, -5.35], ["Ru", 6.74, -14.78, 9.58], ["Ru", 13.47, -6.23, 3.16], ["Ru", 12.13, -5.43, 5.31], ["Ru", 2.68, -6.22, -1.07], ["Ru", 10.77, -3.12, 5.32], ["Ru", 1.35, -3.88, -1.07], ["Ru", 4.04, -10.11, 13.83], ["Ru", 10.78, -1.56, 7.44], ["Ru", 14.83, -10.12, 1.05], ["Ru", 5.39, -10.88, -5.32], ["W", -0.01, -12.45, 5.32], ["W", 5.39, -12.47, 1.12], ["W", 5.4, -10.88, -1.11], ["W", 4.04, -10.11, 9.58], ["W", 5.38, -6.22, -1.08], ["W", 9.43, -10.14, 1.12], ["W", 9.44, -8.54, -1.12], ["W", 2.69, -15.57, -1.06], ["W", 6.74, -3.89, 3.2], ["W", 1.37, -8.59, -1.07], ["W", 10.77, -6.18, 7.43], ["W", -1.35, -3.88, 3.18]]}, "run_times": ["relaxations with the learned potential PET-MAD, and not DFT, 4 runs (192 atoms): 31 to 36 s each on 4 vCPUs (AMD EPYC, Intel Xeon).", "PBEsol relaxation, in VASP, 4 runs (192 atoms): 1,174 to 1,754 s each on 32 vCPUs (AMD EPYC, Intel Xeon).", "r²SCAN single point with optical matrix elements, in VASP, 6 runs (192 atoms): 1,785 to 5,307 s each on 32 vCPUs (AMD EPYC, Intel Xeon).", "PBEsol single point with optical matrix elements, in VASP, 6 runs (192 atoms): 1,512 to 3,493 s each on 32 vCPUs (AMD EPYC, Intel Xeon).", "LDA single point with optical matrix elements, in VASP, 6 runs (192 atoms): 1,938 to 3,692 s each on 32 vCPUs (AMD EPYC)."]}